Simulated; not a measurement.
{"formula": "BaFe2S4", "space_group": "I4/m", "property": "surface energy and band edges", "of": {"face": "(1 1 0)", "termination": "half a plane of Ba, with S at 1.02 Å beneath it as cut"}, "method": {"name": "r²SCAN on a slab", "program": "dft"}, "notes": ["The cut leaves half of one plane on each side, and a face that ends in a whole plane can have very different values.", "The cut breaks 20.5 Ba–S (3.31 to 3.69 Å) bonds per nm², for the two new faces together.", "The slab is bare and stoichiometric. A learned potential (PET-OMat) chose its cut and starting positions, from which r²SCAN relaxed it.", "The remaining notes are on the crystal's structure and ground state.", "A real form can lie above another if it is made at high pressure or temperature. DFT can also misrank two forms, as r²SCAN puts rutile above anatase, and hcp Co above bcc.", "r²SCAN can choose the wrong magnetic order, or give one to a crystal that really has none."], "caution": "Some of these results are doubtful; see the notes after them.", "values": {"surface_energy_J_per_m2": null, "ionisation_energy_eV": null, "electron_affinity_eV": null}, "structure": {"cell": {"a": 7.752, "c": 5.351}, "sites": [["Ba", "2a", 0, 0, 0], ["Fe", "4d", 0, 0.5, 0.25], ["S", "8h", 0.1945, 0.3801, 0]], "relaxed_in": "r²SCAN", "starting_structure": "a calculated one from the Materials Project", "slab": {"atoms": 42, "thickness_A": 16.4, "surface_cell": {"a": 6.1, "b": 9.72, "gamma": 81.7}}}, "ground_state": {"method": "r²SCAN", "program": "dft", "energy_above_hull_meV_per_atom": 9, "magnetic_order": "antiferromagnetic"}, "notes_on_the_results": {"notes": ["More than 3.5 Å below the face, neighbouring atoms move 0.8 Å against each other as the slab relaxes, so it may no longer be a piece of this crystal. So its figures are unreliable, and none is given as a value.", "The remaining notes are on the crystal's structure and ground state.", "The crystal lies 9 meV per atom above another structure of this formula, one from the Materials Project in space group I422.", "Without a U, the gap in r²SCAN of a compound with moments on an open d shell can be several times too narrow."], "on_the_method": {"known_error": "None applies, since it gives no value."}}, "run_times": {"this_property": ["The learned potential PET-OMat, first guess at the structure, which DFT may not use (7 atoms): 7 s on 4 vCPUs (AMD EPYC).", "The learned potential PET-OMat, screening and relaxations of candidate slabs, 4 runs (at most 96 atoms): from 77 s (1 face) to 4.9 min (14 faces) on 16 vCPUs, summing to 11 min.", "r²SCAN relaxation in a fixed cell, 3 runs (spin-polarised, cell with vacuum): from 30 s (21 atoms, 9 k-points, 6 steps) to 94 s (42 atoms, 6 k-points, 8 steps) on 16 vCPUs (AMD EPYC), summing to 2.8 min.", "r²SCAN single point, 10 runs (spin-polarised): from 14 s (14 atoms, 60 k-points) to 22 min (56 atoms, 55 k-points, cell with vacuum) on 16 vCPUs (AMD EPYC), summing to 42 min.", "r²SCAN single point, 4 runs (spin-polarised): from 16 s (7 atoms, 80 k-points) to 29 s (21 atoms, 6 k-points, cell with vacuum) on 4 vCPUs (AMD EPYC), summing to 81 s.", "r²SCAN single point with band energies (35 atoms, 12 k-points, bands at 22 k-points, spin-polarised, cell with vacuum): 90 s on 16 vCPUs (AMD EPYC).", "r²SCAN single point with band energies (7 atoms, 45 k-points, bands at 1 k-point, spin-polarised): 7 s on 4 vCPUs (AMD EPYC).", "HSE06 single point with band energies (7 atoms, 45 k-points, bands at 5 k-points, spin-polarised): 26 s on 16 vCPUs (AMD EPYC).", "HSE06 single point (21 atoms, 6 k-points, spin-polarised, cell with vacuum): 63 s on 16 vCPUs (AMD EPYC).", "Together these used 16 vCPU-hours.", "These runs were for 4 cuts of its faces together."]}}